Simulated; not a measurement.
{"formula": "K3CmO3", "space_group": "Imma", "property": "electric field gradients and quadrupole couplings", "method": {"name": "r²SCAN", "program": "dft", "known_error": "In our tests on 74 crystals, none a known magnet or with a U, 83 quadrupole couplings lay typically 10% from the measured ones, but small ones can be far off, and in four salts with nearly degenerate d orbitals Fe's Mössbauer splittings were mostly 1.6 to 3 times too large."}, "notes": ["The gradients are for atoms at rest. Vzz is the tensor's principal value of largest size. A coupling is the size of eQVzz/h, for the isotope's tabulated quadrupole moment Q (Stone, IAEA, INDC(NDS)-0833, 2021). A site's number counts its element's sites in the structure's order.", "Spin–orbit coupling is left out, which can move the gradients at and beside Cm. In our tests it moved some heavy elements' by next to nothing, and Bi's in Bi₂Se₃ by over half.", "The gradients are those of the magnetic state, whose order, uneven filling of the orbitals or slight distortion can give a site a gradient or an asymmetry that the structure's symmetry forbids. Where it makes a site's atoms differ, the largest is given. An NQR line leaves out the hyperfine field of that order, which would split it.", "The remaining notes are on the crystal's structure and ground state.", "Nearly all the compounds of Cm from which the hull is built are copies of like elements' compounds, so a missing competing phase is likelier than usual.", "The ground state's two gaps alone don't show whether spin–orbit coupling has inverted the bands.", "With spin–orbit coupling a gap in r²SCAN is usually too narrow, unless the bands are inverted, so it needn't be nearer the real one than the gap without.", "r²SCAN can choose the wrong magnetic order, or give one to a crystal that really has none."], "structure": {"cell": {"a": 7.007, "b": 7.542, "c": 11.043}, "sites": [["K", "4e", 0, 0.25, 0.22], ["K", "8f", 0.2513, 0, 0], ["Cm", "4e", 0, 0.25, 0.7834], ["O", "4e", 0, 0.25, 0.9777], ["O", "8g", 0.25, 0.5437, 0.25]], "relaxed_in": "r²SCAN", "starting_structure": "a guess, made by putting other elements into another crystal's structure, with its cell estimated from like compounds, by learned potentials and a fit to DFT's volumes"}, "values": {"sites": {"K1": {"Vzz_1e21_V_per_m2": -3.38, "asymmetry": 0.62, "Vzz_axis": "along b", "isotope": "39K", "quadrupole_coupling_size_MHz": 4.92, "highest_NQR_line_MHz": 2.61}, "K2": {"Vzz_1e21_V_per_m2": -4.28, "asymmetry": 0.32, "Vzz_axis": "at 69° to its shortest bond (to O)", "isotope": "39K", "quadrupole_coupling_size_MHz": 6.24, "highest_NQR_line_MHz": 3.17}, "Cm": {"Vzz_1e21_V_per_m2": null}, "O1": {"Vzz_1e21_V_per_m2": -0.57, "asymmetry": 0.24, "isotope": "17O", "quadrupole_coupling_size_MHz": 0.353, "highest_NQR_line_MHz": 0.105}, "O2": {"Vzz_1e21_V_per_m2": 2.17, "asymmetry": 0.39, "isotope": "17O", "quadrupole_coupling_size_MHz": 1.35, "highest_NQR_line_MHz": 0.392}}}, "ground_state": {"method": "r²SCAN", "program": "dft", "energy_above_hull_meV_per_atom": 27, "magnetic_order": "antiferromagnetic"}, "notes_on_the_results": {"notes": ["In 10²¹ V/m², Vzz comes out as +65.5 (asymmetry 0.55) at Cm. That isn't given as a value, since the f shell may be partly filled, and this calculation can't be relied on for which of its orbitals are filled.", "The remaining notes are on the crystal's structure and ground state.", "At its size, the gap in r²SCAN is typically 20 to 40% too narrow, by our tests, and can be under half the real one."]}, "run_times": {"this_property": ["r²SCAN single point with electric field gradients (14 atoms, 144 k-points, spin-polarised): 14 s on 16 vCPUs (AMD EPYC)."]}}